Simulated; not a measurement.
{"formula": "Fr2RbScI6", "space_group": "Fm-3m", "property": "refractive index and optical absorption", "method": {"name": "r²SCAN+rVV10 by independent particles, moved to HSE06's gap, without excitons, local fields, phonons or spin–orbit coupling", "program": "dft", "known_error": "In our tests on 54 crystals with direct gaps over 1.2 eV, it missed the refractive index measured below the gap by 3% on average, while Abbe numbers were about a quarter too high, and absorption near the edge was often only half the measured."}, "notes": ["If p, d or f levels of I form a band edge, spin–orbit coupling mixes them, which can brighten a weak or forbidden transition, though not one that parity forbids.", "The onsets share the error of HSE06's gap. In our tests on 150 semiconductors to which it gave 1 to 4 eV, HSE06 missed the measured gap by 0.3 eV on average, and was up to about 1 eV too narrow in ionic ones.", "The remaining notes are on the crystal's structure and ground state.", "Nearly all the compounds of Fr from which the hull is built are copies of like elements' compounds, so a missing competing phase is likelier than usual.", "The gap of a halide in r²SCAN+rVV10 is typically 25 to 35% too narrow, by our tests.", "With spin–orbit coupling a gap in r²SCAN+rVV10 is usually too narrow, so it needn't be nearer the real one than the gap without."], "caution": "Some of these results are doubtful; see the notes after them.", "structure": {"cell": {"a": 12.487}, "sites": [["Fr", "8c", 0.25, 0.25, 0.25], ["Rb", "4a", 0, 0, 0], ["Sc", "4b", 0.5, 0.5, 0.5], ["I", "24e", 0.2705, 0, 0]], "relaxed_in": "r²SCAN+rVV10", "starting_structure": "a guess, made by putting other elements into another crystal's structure, with its cell estimated from like compounds, by learned potentials and a fit to DFT's volumes"}, "values": {"refractive_index_at_long_wavelengths": 1.87, "electronic_permittivity": 3.48, "refractive_index_at_589_nm": 1.93, "abbe_number": 17, "onset_of_direct_absorption_at_1_per_μm_eV": 3.85, "onset_above_band_gap_eV": 0.25, "onset_of_direct_absorption_at_10_per_μm_eV": 3.98, "direct_absorption_at_589_nm_per_μm": 0, "efficiency_of_an_ideal_solar_cell_0.5_μm_thick_by_direct_absorption_percent": 0.4}, "ground_state": {"method": "r²SCAN+rVV10", "program": "dft", "energy_above_hull_meV_per_atom": 50, "magnetic_order": "none"}, "notes_on_the_results": {"notes": ["Every transition is moved up by 0.83 eV, which makes the least direct gap 3.61 eV, as in HSE06. That is also its band gap, to within 0.02 eV.", "The transition across r²SCAN+rVV10's least direct gap, at X, is forbidden or nearly so: its Kane energy 2|p|²/m is under 0.01 eV. The first transition at that point whose mean Kane energy is 1 eV or more lies 0.42 eV higher.", "Up to 11 eV, the mean ε₂, smoothed by 0.1 eV, has 5 peaks, of which the lowest in energy and the most prominent are 3.5 at 4.2 eV, 3.2 at 5.3 eV, 5.3 at 6.8 eV and 3.9 at 9.3 eV.", "Spin–orbit coupling, which is left out, narrows the least direct gap by 0.18 eV, and may move the onsets by as much."]}, "run_times": {"this_property": ["HSE06 single point with band energies (10 atoms, 3×3×3 k-mesh, bands at 3 k-points): 18 s on 32 vCPUs (Intel Xeon).", "r²SCAN+rVV10 single point with independent-particle optics, 2 runs (10 atoms, 4×4×4 k-mesh): 37 s (1 k-point for the optics, 35 empty bands) and 3.7 min (84 empty bands, k·p interpolation between the k-points) on 4 vCPUs (Intel Xeon).", "Together these used 27 vCPU-minutes."]}}